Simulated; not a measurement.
{"formula": "KBr", "space_group": "Fm-3m", "property": "relaxed structure and ground state", "method": {"name": "rVV10", "program": "VASP 6.6.1", "in_general": "The crystal is relaxed with density functional theory in VASP, a plane-wave PAW code, using rVV10, a nonlocal van der Waals functional, with spin. DFT starts from a learned potential's guess (PET-MAD or PET-OMat) where that lies near the starting structure, and from the starting structure too where the guess goes far. A few collinear magnetic orders are tried wherever a moment survives, and the relaxation keeps the starting symmetry unless such an order lowers it. All this is at 0 K, for perfectly ordered crystals, without zero-point energy, spin–orbit coupling or a Hubbard U. VASP gives the energies, forces and stresses, and our own optimiser moves the atoms and the cell, with the stress corrected for the finite cutoff."}, "structure": {"cell": {"a": 6.554}, "sites": [["K", "4a", 0, 0, 0], ["Br", "4b", 0.5, 0.5, 0.5]], "relaxed_in": "rVV10", "starting_structure": "a measured one from the Crystallography Open Database", "before_relaxation": {"space_group": "Fm-3m", "cell": {"a": 6.585}, "sites": [["K", "4a", 0, 0, 0], ["Br", "4b", 0.5, 0.5, 0.5]]}}, "values": {"volume_Å3_per_atom": 35.19, "density_g_per_cm3": 2.81, "formation_energy_eV_per_atom": -1.804, "band_gap_eV": 4.05, "least_direct_gap_eV": 4.05, "magnetic_order": "none"}, "measured": ["Measured at an unlisted temperature: a = 6.600 Å (Wyckoff, Crystal Structures, volume 1, 1963; COD 9008650). The relaxed volume is 2.1% smaller.", "The calculation began from the structure of COD 9009734 (the Crystallography Open Database).", "That cell is probably in kX units, and so 0.2% too short, which makes its volume 0.6% too small."], "notes_on_the_results": {"notes": ["Relaxed KBr: space group Fm-3m, 2 atoms in the primitive cell, 35.19 Å³ per atom, 2.81 g/cm³", "Neighbours: K has 6 Br at 3.28 Å [KBr₆ octahedron]. Br has 6 K at 3.28 Å.", "Formation energy: −1.804 eV per atom, from bcc K (space group Im-3m) and solid Br₂ (space group Cmce).", "Magnetism: no moments survive from a start with parallel spins.", "Band gap (rVV10): 4.05 eV, direct, at Γ."]}, "run_times": {"this_calculation": ["VASP, rVV10 single point (2 atoms, 4×4×4 k-mesh, spin-polarised, light settings): 14 s on 16 vCPUs (AMD EPYC).", "The learned potential PET-OMat, finite-difference Hessian to precondition DFT's relaxation, 2 runs (2 atoms): 9 to 10 s each on 4 vCPUs (AMD EPYC).", "VASP, rVV10 relaxation, 2 runs (2 atoms): 30 s (7×7×7 k-mesh, 3 steps) and 34 s (4×4×4 k-mesh, 4 steps) on 16 vCPUs (AMD EPYC).", "VASP, rVV10 single point with band energies (2 atoms, 5×5×5 k-mesh, bands at 49 k-points): 22 s on 16 vCPUs (AMD EPYC).", "Together these used 28 vCPU-minutes."]}}